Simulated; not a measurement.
{"formula": "Ac3AgHg2", "space_group": "Cmmm", "property": "plasma frequency and Fermi velocity", "method": {"name": "r²SCAN", "program": "The DFT code and BoltzTraP2 26.3.1", "known_error": "In our tests on 28 metals, its plasma frequencies missed the measured ones by 13% in the median and were mostly too high, most of all in the magnets Fe and FeSn, at 1.7 and 2.6 times the measured."}, "notes": ["BoltzTraP2 interpolated the bands from 3344 irreducible k-points. The sums over the Fermi surface are at 300 K, without spin–orbit coupling. The plasma frequency is Drude's, unscreened. All electrons are taken to have one mean free path λ, which isn't calculated. Correlations that make electrons heavier are left out."], "values": {"plasma_frequency_eV": 4.0, "rms_fermi_velocity_1e5_m_per_s": 4.96, "resistivity_times_mean_free_path_1e-16_ohm_m2": 17.8, "lowest_plasma_frequency_eV": 3.55, "highest_plasma_frequency_eV": 4.31, "resistivity_times_mean_free_path_along_best_axis_1e-16_ohm_m2": 14.9, "resistivity_times_mean_free_path_along_worst_axis_1e-16_ohm_m2": 23.4}, "structure": {"cell": {"a": 5.67, "b": 16.957, "c": 4.012}, "sites": [["Ac", "2a", 0, 0, 0], ["Ac", "4i", 0, 0.3365, 0], ["Ag", "2c", 0.5, 0, 0.5], ["Hg", "4j", 0, 0.1683, 0.5]], "relaxed_in": "r²SCAN", "starting_structure": "a calculated one from the Alexandria database"}, "ground_state": {"method": "r²SCAN", "program": "dft", "energy_above_hull_meV_per_atom": 0, "magnetic_order": "none"}, "notes_on_the_results": {"notes": ["The plasma frequency is 4.31 eV along c, 4.10 along a and 3.55 along b, with a root mean square of 4.00. On their own k-mesh, these sums have 0.80 states per eV and atom at the Fermi level.", "The resistivity times λ is 14.9 × 10⁻¹⁶ Ω m² along c, 16.9 along a and 23.4 along b, with a harmonic mean of 17.8."]}, "run_times": {"this_property": ["r²SCAN single point with band energies (6 atoms, 240 k-points, bands at 79 k-points): 31 s on 4 vCPUs (Intel Xeon).", "r²SCAN single point with band energies, 9 runs (6 atoms, 240 k-points): from 26 s (bands at 320 k-points) to 2.2 min (bands at 1,277 k-points) on 16 vCPUs (Intel Xeon), summing to 9.6 min.", "BoltzTraP2, band interpolation and Boltzmann transport, 4 runs (6 atoms, 7 bands): from 7 s (79 irreducible k-points) to 18 s (1,277 irreducible k-points) on 4 vCPUs (AMD EPYC), summing to 41 s.", "BoltzTraP2, band interpolation and Boltzmann transport (6 atoms, 7 bands, 3,344 irreducible k-points): 35 s on 32 vCPUs (AMD EPYC).", "Together these used 2.9 vCPU-hours."]}}